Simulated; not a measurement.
{"formula": "SrCu2O4", "space_group": "I4_1/a", "property": "point defect", "of": {"defect": "O vacancy"}, "method": {"name": "HSE06 supercell at one k-point, with the atoms held where r²SCAN left them after a search in PBEsol, and corrected for its size", "program": "VASP 6.6.1, with our DFT code for the band gap and the permittivities, and pydefect 0.10.1 for the correction", "known_error": "Seven anion vacancies' levels were 0.5 eV from measured ones on average."}, "notes": ["Charges from +2 to 0 were calculated, in a supercell of 70 atoms whose images lie 9.5 Å apart. There, at one mean-value k-point, away from Γ, VASP relaxed seven defect structures with PBEsol, and then, with r²SCAN, the best at each charge that the defect held. A relaxation stops, often at its first step in the second functional, once it is predicted to gain under 4 meV more in the first or 8 meV in the second, and that gain is counted. One that runs out of steps may have up to 50 meV left. The size correction (after Kumagai and Oba) uses a static permittivity of 9.6 to 14.7 by axis.", "Each charge's spin was chosen at a k-point that splits degenerate levels, and in PBEsol unless another came close there, so a higher one may be the true one.", "The remaining notes are on the crystal's structure and ground state.", "In our tests on oxides and fluorides of Cu or Ag that is beyond divalent, the gap in r²SCAN was typically 45 to 65% narrower than HSE06's, which may itself be too wide."], "caution": "Some of these results are doubtful; see the notes after them.", "structure": {"origin_choice": 2, "cell": {"a": 5.954, "c": 9.464}, "sites": [["Sr", "4a", 0, 0.25, 0.125], ["Cu", "8d", 0, 0, 0.5], ["O", "16f", 0.1426, 0.0103, 0.3283]], "relaxed_in": "r²SCAN", "starting_structure": "a calculated one, made by putting other elements into a structure from the Materials Project or the Crystallography Open Database and relaxing it with the learned potential PET-OMat"}, "values": {"host_band_gap_eV": 2.31, "stable_charges": [1, 0], "further_charges_may_be_stable": true, "transition_levels": [{"charges": "+1/0", "above_valence_band_eV": 1.1, "below_conduction_band_eV": 1.21}]}, "ground_state": {"method": "r²SCAN", "program": "our DFT code", "energy_above_hull_meV_per_atom": 0, "magnetic_order": "none"}, "notes_on_the_results": {"notes": ["VASP then ran HSE06 on three of the defect's structures and on the perfect cell, with the atoms held. Those are the states that were stable in r²SCAN or might become so, and the hybrid hasn't tested any other charge. The valence-band top is the perfect cell's highest level, moved by r²SCAN's step from its k-point to the true top, and the gap of 2.3 eV is HSE06's by our DFT code.", "As the Fermi level rises through the gap, the defect's charge goes from +1 to 0. (+1/0) lies 1.10 eV above the valence-band top and 1.21 eV below the conduction-band bottom. No negative state was found to be stable in the gap.", "Counting from the valence-band top, the study from r²SCAN's energies, in the same gap, has (+2/+1) at 0.70 eV; (+1/0) at 1.56 eV.", "At a charge of +1, with one unpaired electron and 65% of the atoms' spin on one Cu, its 2 nearest Cu (at first 1.83 Å away) move about 0.05 Å outwards. At a charge of 0, with two unpaired electrons and 65% of the atoms' spin on two Cu, its 2 nearest Cu (at first 1.83 Å away) move about 0.05 Å outwards.", "No run was made at a negative charge, since the search stops where PBEsol shows no level of the defect's own for more electrons, so such a state isn't ruled out."]}, "run_times": {"this_property": ["Our DFT code, r²SCAN single point (14 atoms, 4×4×4 k-mesh): 5 s on 4 vCPUs (Intel Xeon 6975P-C).", "Our DFT code, HSE06 single point with band energies (14 atoms, 5×5×5 k-mesh, bands at 1 k-point): 53 s on 16 vCPUs (Intel Xeon).", "Our DFT code, r²SCAN single point with band energies (14 atoms, 5×5×5 k-mesh, bands at 4 k-points): 5 s on 4 vCPUs (AMD EPYC).", "Our DFT code, r²SCAN DFPT Γ-point phonons, permittivity and Born charges with their ground state (14 atoms, 128 k-points, further k-points of its own for the field's response): 48 s on 16 vCPUs (Intel Xeon).", "pydefect, finite-size charge corrections, 7 runs: 2 to 3 s each on 4 vCPUs (AMD EPYC), summing to 15 s.", "Its runs, timed or not, include those on the perfect crystal, and the semilocal search for the defect's structures."]}}